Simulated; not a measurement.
{"formula": "PaHCl2", "space_group": "P6_3/mmc", "property": "band gap", "method": {"name": "HSE06, without phonons or spin–orbit coupling", "program": "dft", "known_error": "We have no test on such magnets, and in our tests on four magnetic dioxides of actinides HSE06 missed the measured gap by 0.3 eV on average."}, "notes": ["HSE06 with spin–orbit coupling isn't set up here for magnets.", "Spin–orbit coupling, which is left out, splits a partly filled f shell, and may change this gap markedly.", "The remaining notes are on the crystal's structure and ground state.", "Few compounds of Pa have been made, so a missing competing phase is likelier than usual.", "A partly filled 5f shell has several states in r²SCAN, and a calculation can end in one that is up to 0.1 eV per atom above the lowest, with another gap and another ranking of the magnetic orders. In our tests, r²SCAN's volumes for metals with moments on uranium, plutonium or americium ran from 6% too small to 15% too large.", "The ground state's moments on protactinium are the spins alone, without the orbital moments that spin–orbit coupling brings. The real moments on protactinium, and their order, may be quite different, and in many such metals they vanish.", "DFT can miss strong correlation in the 5f bands of protactinium, so the real states at the Fermi level may be quite different.", "Without a U, r²SCAN+rVV10 can turn an insulating oxide or halide with moments into a metal.", "r²SCAN+rVV10 can give a metal moments that are too large, or that the real one lacks, and can choose the wrong order."], "caution": "The crystal's structure or ground state is in some doubt; see the notes after the results.", "structure": {"cell": {"a": 3.798, "c": 13.306}, "sites": [["Pa", "2b", 0, 0, 0.25], ["H", "2c", "1/3", "2/3", 0.25], ["Cl", "4f", "1/3", "2/3", 0.6088]], "relaxed_in": "r²SCAN+rVV10", "starting_structure": "a calculated one from the Alexandria database"}, "values": {"band_gap_eV": 0.22, "gap_type": "direct", "valence_top_at": "Γ", "conduction_bottom_at": "Γ", "least_direct_gap_eV": 0.22, "band_gap_with_spin_orbit_eV": null}, "ground_state": {"method": "r²SCAN+rVV10", "program": "dft", "energy_above_hull_meV_per_atom": 0, "band_gap_eV": 0.0, "band_gap_with_spin_orbit_eV": 0.0, "magnetic_order": "ferromagnetic", "kind_of_order_is_decided_in_this_method": false}, "notes_on_the_results": {"notes": ["Both edges belong to the majority spin.", "The remaining notes are on the crystal's structure and ground state.", "The magnetic order is undecided, since the lowest states are too close to rank with confidence."]}, "run_times": {"this_property": ["HSE06 single point with band energies, 3 runs (8 atoms, 98 k-points, spin-polarised): from 1.8 min (bands at 3 k-points) to 3.1 min (bands at 5 k-points) on 16 vCPUs (Intel Xeon), summing to 6.8 min.", "PBEsol+U single point, 4 runs (8 atoms, 32 k-points, spin-polarised): 16 to 29 s each on 4 vCPUs (Intel Xeon), summing to 87 s.", "PBEsol+U search for the lowest filling of the orbitals (8 atoms, 32 k-points, spin-polarised, light settings): 2.0 min on 4 vCPUs (Intel Xeon).", "Together these used 2.0 vCPU-hours."]}}